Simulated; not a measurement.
{"series": "addition to dangling bonds, as the reaction changes (crystal: Si; face: (110); cover of the other sites: H; at two bonded surface atoms (bare Si and bare Si))", "what_changes": "the reaction", "about": "These values are gathered from the members' own records, and the series may have further members that aren't given here. A pair of members is compared in the methods that have both. The methods disagree on it if two put it in opposite orders, each by more than any stated margin, and it's otherwise too close to tell if one is within that margin. Signs are counted likewise. A percentage is null where the mean size is within the margin. Agreement between methods doesn't show that they're right.", "quantities": [{"quantity": "the barrier from the lowest earlier minimum on the surface to the saddle, in eV", "methods_and_checks": ["Plane-wave PAW DFT on slabs in the DFT code, with no zero-point terms. A learned potential proposed the structures, r²SCAN+rVV10 converged them, and any other method is a single point on those. This sort of step missed our check against measurements. Against the measured activation energy of acetylene's sticking on Si(001), with zero-point terms added and the lowest of our mechanisms, r²SCAN+rVV10 was 0.50 eV too low (311% of its size). On the same structures the error was 0.48 eV (302%) in HSE06-D3(BJ), 0.41 eV (255%) in rev-vdW-DF2, 0.01 eV (6%) in RPBE. An apparent activation energy of sticking is only a rough measure of the saddle's energy from the gas. RPBE has no dispersion term, so can put a state that dispersion binds, as it does a large adsorbed molecule, far too high. The methods' agreement is therefore also counted without it. A value “on a cluster” is a hybrid's on the slab, corrected to the named method on a cluster that is cut from it, and so isn't independent of that hybrid's."], "members": [{"member": "GeCl₂(g) → GeCl₂*", "note": "Its own record lists a doubt. Its barrier counts from a state that already has one of the new bonds, so its saddle is only the later part's.", "r²SCAN+rVV10": 0.12, "CCSD(T) on a cluster": 0.12, "HSE06-D3(BJ)": 0.12, "rev-vdW-DF2": 0.14, "RPBE": 0.17, "ωB97M-V on a cluster": 0.08}, {"member": "GeH₂(g) → GeH₂*", "note": "A path with no barrier was found."}, {"member": "SiCl₂(g) → SiCl₂*", "note": "A path with no barrier was found."}, {"member": "SiHCl(g) → SiHCl*", "note": "A path with no barrier was found."}, {"member": "SiH₂(g) → SiH₂*", "note": "A path with no barrier was found."}, {"member": "SnCl₂(g) → SnCl₂*", "note": "Its own record lists a doubt. Its barrier counts from a state that already has one of the new bonds, so its saddle is only the later part's.", "r²SCAN+rVV10": 0.19, "CCSD(T) on a cluster": 0.22, "HSE06-D3(BJ)": 0.2, "rev-vdW-DF2": 0.22, "RPBE": 0.14, "ωB97M-V on a cluster": 0.2}], "agreement": {"margin": 0.03, "all methods but CCSD(T) on a cluster and RPBE and ωB97M-V on a cluster": {"on_each_member's_sign": {"agree": 2, "disagree": 0}, "on_each_pair's_order": {"agree": 1, "disagree": 0}}, "all methods": {"on_each_member's_sign": {"agree": 2, "disagree": 0}, "on_each_pair's_order": {"agree": 0, "disagree": 0, "too_close_to_tell": 1}}, "HSE06-D3(BJ) against r²SCAN+rVV10": {"on_each_member's_sign": {"agree": 2, "disagree": 0}, "on_each_pair's_order": {"agree": 1, "disagree": 0}, "mean_difference": 0.005, "mean_absolute_difference_as_percent_of_the_mean_size": 3.2, "mean_absolute_difference_in_changes_between_members_as_percent_of_their_mean_size": 14.3}, "rev-vdW-DF2 against r²SCAN+rVV10": {"on_each_member's_sign": {"agree": 2, "disagree": 0}, "on_each_pair's_order": {"agree": 1, "disagree": 0}, "mean_difference": 0.025, "mean_absolute_difference_as_percent_of_the_mean_size": 16.1, "mean_absolute_difference_in_changes_between_members_as_percent_of_their_mean_size": 14.3}, "CCSD(T) on a cluster against r²SCAN+rVV10": {"on_each_member's_sign": {"agree": 2, "disagree": 0}, "on_each_pair's_order": {"agree": 1, "disagree": 0}, "mean_difference": 0.015, "mean_absolute_difference_as_percent_of_the_mean_size": 9.7, "mean_absolute_difference_in_changes_between_members_as_percent_of_their_mean_size": 42.9}, "RPBE against r²SCAN+rVV10": {"on_each_member's_sign": {"agree": 2, "disagree": 0}, "on_each_pair's_order": {"agree": 0, "disagree": 0, "too_close_to_tell": 1}, "mean_difference": 0.0, "mean_absolute_difference_as_percent_of_the_mean_size": 32.3, "mean_absolute_difference_in_changes_between_members_as_percent_of_their_mean_size": 142.9}, "ωB97M-V on a cluster against r²SCAN+rVV10": {"on_each_member's_sign": {"agree": 2, "disagree": 0}, "on_each_pair's_order": {"agree": 1, "disagree": 0}, "mean_difference": -0.015, "mean_absolute_difference_as_percent_of_the_mean_size": 16.1, "mean_absolute_difference_in_changes_between_members_as_percent_of_their_mean_size": 71.4}}}, {"quantity": "the largest rise on the whole way from the reactants to the products, any desorption included, in eV", "methods_and_checks": ["Plane-wave PAW DFT on slabs in the DFT code, with no zero-point terms. A learned potential proposed the structures, r²SCAN+rVV10 converged them, and any other method is a single point on those. This sort of step missed our check against measurements. Against the measured activation energy of acetylene's sticking on Si(001), with zero-point terms added and the lowest of our mechanisms, r²SCAN+rVV10 was 0.50 eV too low (311% of its size). On the same structures the error was 0.48 eV (302%) in HSE06-D3(BJ), 0.41 eV (255%) in rev-vdW-DF2, 0.01 eV (6%) in RPBE. An apparent activation energy of sticking is only a rough measure of the saddle's energy from the gas. RPBE has no dispersion term, so can put a state that dispersion binds, as it does a large adsorbed molecule, far too high. The methods' agreement is therefore also counted without it. A value “on a cluster” is a hybrid's on the slab, corrected to the named method on a cluster that is cut from it, and so isn't independent of that hybrid's."], "members": [{"member": "GeCl₂(g) → GeCl₂*", "note": "Its own record lists a doubt. Its barrier counts from a state that already has one of the new bonds, so its saddle is only the later part's.", "r²SCAN+rVV10": 0.12, "CCSD(T) on a cluster": 0.12, "HSE06-D3(BJ)": 0.12, "rev-vdW-DF2": 0.14, "RPBE": 0.17, "ωB97M-V on a cluster": 0.08}, {"member": "GeH₂(g) → GeH₂*", "note": "No saddle was found.", "r²SCAN+rVV10": 0.0}, {"member": "SiCl₂(g) → SiCl₂*", "note": "No saddle was found.", "r²SCAN+rVV10": 0.0}, {"member": "SiHCl(g) → SiHCl*", "note": "No saddle was found.", "r²SCAN+rVV10": 0.0}, {"member": "SiH₂(g) → SiH₂*", "note": "No saddle was found. Its own record lists a doubt.", "r²SCAN+rVV10": 0.0}, {"member": "SnCl₂(g) → SnCl₂*", "note": "Its own record lists a doubt. Its barrier counts from a state that already has one of the new bonds, so its saddle is only the later part's.", "r²SCAN+rVV10": 0.19, "CCSD(T) on a cluster": 0.22, "HSE06-D3(BJ)": 0.2, "rev-vdW-DF2": 0.22, "RPBE": 0.14, "ωB97M-V on a cluster": 0.2}], "agreement": {"margin": 0.03, "all methods but CCSD(T) on a cluster and RPBE and ωB97M-V on a cluster": {"on_each_member's_sign": {"agree": 2, "disagree": 0}, "on_each_pair's_order": {"agree": 1, "disagree": 0}}, "all methods": {"on_each_member's_sign": {"agree": 2, "disagree": 0}, "on_each_pair's_order": {"agree": 0, "disagree": 0, "too_close_to_tell": 1}}, "HSE06-D3(BJ) against r²SCAN+rVV10": {"on_each_member's_sign": {"agree": 2, "disagree": 0}, "on_each_pair's_order": {"agree": 1, "disagree": 0}, "mean_difference": 0.005, "mean_absolute_difference_as_percent_of_the_mean_size": 3.2, "mean_absolute_difference_in_changes_between_members_as_percent_of_their_mean_size": 14.3}, "rev-vdW-DF2 against r²SCAN+rVV10": {"on_each_member's_sign": {"agree": 2, "disagree": 0}, "on_each_pair's_order": {"agree": 1, "disagree": 0}, "mean_difference": 0.025, "mean_absolute_difference_as_percent_of_the_mean_size": 16.1, "mean_absolute_difference_in_changes_between_members_as_percent_of_their_mean_size": 14.3}, "CCSD(T) on a cluster against r²SCAN+rVV10": {"on_each_member's_sign": {"agree": 2, "disagree": 0}, "on_each_pair's_order": {"agree": 1, "disagree": 0}, "mean_difference": 0.015, "mean_absolute_difference_as_percent_of_the_mean_size": 9.7, "mean_absolute_difference_in_changes_between_members_as_percent_of_their_mean_size": 42.9}, "RPBE against r²SCAN+rVV10": {"on_each_member's_sign": {"agree": 2, "disagree": 0}, "on_each_pair's_order": {"agree": 0, "disagree": 0, "too_close_to_tell": 1}, "mean_difference": 0.0, "mean_absolute_difference_as_percent_of_the_mean_size": 32.3, "mean_absolute_difference_in_changes_between_members_as_percent_of_their_mean_size": 142.9}, "ωB97M-V on a cluster against r²SCAN+rVV10": {"on_each_member's_sign": {"agree": 2, "disagree": 0}, "on_each_pair's_order": {"agree": 1, "disagree": 0}, "mean_difference": -0.015, "mean_absolute_difference_as_percent_of_the_mean_size": 16.1, "mean_absolute_difference_in_changes_between_members_as_percent_of_their_mean_size": 71.4}}}, {"quantity": "the saddle's energy from the gas, in eV", "methods_and_checks": ["Plane-wave PAW DFT on slabs in the DFT code, with no zero-point terms. A learned potential proposed the structures, r²SCAN+rVV10 converged them, and any other method is a single point on those. This sort of step missed our check against measurements. Against the measured activation energy of acetylene's sticking on Si(001), with zero-point terms added and the lowest of our mechanisms, r²SCAN+rVV10 was 0.50 eV too low (311% of its size). On the same structures the error was 0.48 eV (302%) in HSE06-D3(BJ), 0.41 eV (255%) in rev-vdW-DF2, 0.01 eV (6%) in RPBE. An apparent activation energy of sticking is only a rough measure of the saddle's energy from the gas. RPBE has no dispersion term, so can put a state that dispersion binds, as it does a large adsorbed molecule, far too high. The methods' agreement is therefore also counted without it. A value “on a cluster” is a hybrid's on the slab, corrected to the named method on a cluster that is cut from it, and so isn't independent of that hybrid's."], "members": [{"member": "GeCl₂(g) → GeCl₂*", "note": "Its own record lists a doubt. Its barrier counts from a state that already has one of the new bonds, so its saddle is only the later part's.", "r²SCAN+rVV10": -0.87, "CCSD(T) on a cluster": -0.72, "HSE06-D3(BJ)": -0.94, "rev-vdW-DF2": -0.74, "RPBE": -0.19, "ωB97M-V on a cluster": -0.7}, {"member": "GeH₂(g) → GeH₂*", "note": "A path with no barrier was found."}, {"member": "SiCl₂(g) → SiCl₂*", "note": "A path with no barrier was found."}, {"member": "SiHCl(g) → SiHCl*", "note": "A path with no barrier was found."}, {"member": "SiH₂(g) → SiH₂*", "note": "A path with no barrier was found."}, {"member": "SnCl₂(g) → SnCl₂*", "note": "Its own record lists a doubt. Its barrier counts from a state that already has one of the new bonds, so its saddle is only the later part's.", "r²SCAN+rVV10": -0.89, "CCSD(T) on a cluster": -0.77, "HSE06-D3(BJ)": -0.98, "rev-vdW-DF2": -0.74, "RPBE": -0.17, "ωB97M-V on a cluster": -0.8}], "agreement": {"margin": 0.03, "all methods but CCSD(T) on a cluster and RPBE and ωB97M-V on a cluster": {"on_each_member's_sign": {"agree": 2, "disagree": 0}, "on_each_pair's_order": {"agree": 0, "disagree": 0, "too_close_to_tell": 1}}, "all methods": {"on_each_member's_sign": {"agree": 2, "disagree": 0}, "on_each_pair's_order": {"agree": 0, "disagree": 0, "too_close_to_tell": 1}}, "HSE06-D3(BJ) against r²SCAN+rVV10": {"on_each_member's_sign": {"agree": 2, "disagree": 0}, "on_each_pair's_order": {"agree": 0, "disagree": 0, "too_close_to_tell": 1}, "mean_difference": -0.08, "mean_absolute_difference_as_percent_of_the_mean_size": 9.1, "mean_absolute_difference_in_changes_between_members_as_percent_of_their_mean_size": null}, "rev-vdW-DF2 against r²SCAN+rVV10": {"on_each_member's_sign": {"agree": 2, "disagree": 0}, "on_each_pair's_order": {"agree": 0, "disagree": 0, "too_close_to_tell": 1}, "mean_difference": 0.14, "mean_absolute_difference_as_percent_of_the_mean_size": 15.9, "mean_absolute_difference_in_changes_between_members_as_percent_of_their_mean_size": null}, "CCSD(T) on a cluster against r²SCAN+rVV10": {"on_each_member's_sign": {"agree": 2, "disagree": 0}, "on_each_pair's_order": {"agree": 0, "disagree": 0, "too_close_to_tell": 1}, "mean_difference": 0.135, "mean_absolute_difference_as_percent_of_the_mean_size": 15.3, "mean_absolute_difference_in_changes_between_members_as_percent_of_their_mean_size": null}, "RPBE against r²SCAN+rVV10": {"on_each_member's_sign": {"agree": 2, "disagree": 0}, "on_each_pair's_order": {"agree": 0, "disagree": 0, "too_close_to_tell": 1}, "mean_difference": 0.7, "mean_absolute_difference_as_percent_of_the_mean_size": 79.5, "mean_absolute_difference_in_changes_between_members_as_percent_of_their_mean_size": null}, "ωB97M-V on a cluster against r²SCAN+rVV10": {"on_each_member's_sign": {"agree": 2, "disagree": 0}, "on_each_pair's_order": {"agree": 0, "disagree": 0, "too_close_to_tell": 1}, "mean_difference": 0.13, "mean_absolute_difference_as_percent_of_the_mean_size": 14.8, "mean_absolute_difference_in_changes_between_members_as_percent_of_their_mean_size": null}}}, {"quantity": "the reaction energy, in eV", "methods_and_checks": ["Plane-wave PAW DFT on slabs in the DFT code, with no zero-point terms. A learned potential proposed the structures, r²SCAN+rVV10 converged them, and any other method is a single point on those. This sort of step missed our check against measurements. Against the measured activation energy of acetylene's sticking on Si(001), with zero-point terms added and the lowest of our mechanisms, r²SCAN+rVV10 was 0.50 eV too low (311% of its size). On the same structures the error was 0.48 eV (302%) in HSE06-D3(BJ), 0.41 eV (255%) in rev-vdW-DF2, 0.01 eV (6%) in RPBE. An apparent activation energy of sticking is only a rough measure of the saddle's energy from the gas. RPBE has no dispersion term, so can put a state that dispersion binds, as it does a large adsorbed molecule, far too high. The methods' agreement is therefore also counted without it. A value “on a cluster” is a hybrid's on the slab, corrected to the named method on a cluster that is cut from it, and so isn't independent of that hybrid's."], "members": [{"member": "GeCl₂(g) → GeCl₂*", "note": "Its own record lists a doubt. Its barrier counts from a state that already has one of the new bonds, so its saddle is only the later part's.", "r²SCAN+rVV10": -1.55, "CCSD(T) on a cluster": -1.41, "HSE06-D3(BJ)": -1.57, "rev-vdW-DF2": -1.13, "RPBE": -0.6, "ωB97M-V on a cluster": -1.26}, {"member": "GeH₂(g) → GeH₂*", "r²SCAN+rVV10": -2.92, "CCSD(T) on a cluster": -2.69, "HSE06-D3(BJ)": -2.86, "rev-vdW-DF2": -2.46, "RPBE": -2.07, "ωB97M-V on a cluster": -2.58}, {"member": "SiCl₂(g) → SiCl₂*", "r²SCAN+rVV10": -2.43, "CCSD(T) on a cluster": -2.22, "HSE06-D3(BJ)": -2.44, "rev-vdW-DF2": -1.97, "RPBE": -1.46, "ωB97M-V on a cluster": -2.06}, {"member": "SiHCl(g) → SiHCl*", "r²SCAN+rVV10": -3.09, "CCSD(T) on a cluster": -2.8, "HSE06-D3(BJ)": -3.04, "rev-vdW-DF2": -2.61, "RPBE": -2.21, "ωB97M-V on a cluster": -2.68}, {"member": "SiH₂(g) → SiH₂*", "note": "Its own record lists a doubt.", "r²SCAN+rVV10": -3.54, "CCSD(T) on a cluster": -3.22, "HSE06-D3(BJ)": -3.48, "rev-vdW-DF2": -3.1, "RPBE": -2.77, "ωB97M-V on a cluster": -3.14}, {"member": "SnCl₂(g) → SnCl₂*", "note": "Its own record lists a doubt. Its barrier counts from a state that already has one of the new bonds, so its saddle is only the later part's.", "r²SCAN+rVV10": -1.28, "CCSD(T) on a cluster": -1.17, "HSE06-D3(BJ)": -1.34, "rev-vdW-DF2": -0.91, "RPBE": -0.39, "ωB97M-V on a cluster": -1.1}], "agreement": {"margin": 0.03, "all methods but CCSD(T) on a cluster and RPBE and ωB97M-V on a cluster": {"on_each_member's_sign": {"agree": 6, "disagree": 0}, "on_each_pair's_order": {"agree": 15, "disagree": 0}}, "all methods": {"on_each_member's_sign": {"agree": 6, "disagree": 0}, "on_each_pair's_order": {"agree": 15, "disagree": 0}}, "HSE06-D3(BJ) against r²SCAN+rVV10": {"on_each_member's_sign": {"agree": 6, "disagree": 0}, "on_each_pair's_order": {"agree": 15, "disagree": 0}, "mean_difference": 0.0133, "mean_absolute_difference_as_percent_of_the_mean_size": 1.8, "mean_absolute_difference_in_changes_between_members_as_percent_of_their_mean_size": 5.5}, "rev-vdW-DF2 against r²SCAN+rVV10": {"on_each_member's_sign": {"agree": 6, "disagree": 0}, "on_each_pair's_order": {"agree": 15, "disagree": 0}, "mean_difference": 0.438, "mean_absolute_difference_as_percent_of_the_mean_size": 17.8, "mean_absolute_difference_in_changes_between_members_as_percent_of_their_mean_size": 4.2}, "CCSD(T) on a cluster against r²SCAN+rVV10": {"on_each_member's_sign": {"agree": 6, "disagree": 0}, "on_each_pair's_order": {"agree": 15, "disagree": 0}, "mean_difference": 0.217, "mean_absolute_difference_as_percent_of_the_mean_size": 8.8, "mean_absolute_difference_in_changes_between_members_as_percent_of_their_mean_size": 9.3}, "RPBE against r²SCAN+rVV10": {"on_each_member's_sign": {"agree": 6, "disagree": 0}, "on_each_pair's_order": {"agree": 15, "disagree": 0}, "mean_difference": 0.885, "mean_absolute_difference_as_percent_of_the_mean_size": 35.9, "mean_absolute_difference_in_changes_between_members_as_percent_of_their_mean_size": 8.0}, "ωB97M-V on a cluster against r²SCAN+rVV10": {"on_each_member's_sign": {"agree": 6, "disagree": 0}, "on_each_pair's_order": {"agree": 15, "disagree": 0}, "mean_difference": 0.332, "mean_absolute_difference_as_percent_of_the_mean_size": 13.4, "mean_absolute_difference_in_changes_between_members_as_percent_of_their_mean_size": 9.2}}}]}